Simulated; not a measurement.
{"formula": "Rb2Zn2AsP", "space_group": "P-6m2", "property": "refractive index and optical absorption", "method": {"name": "r²SCAN+rVV10 by independent particles, moved to HSE06's gap, without excitons, local fields, phonons or spin–orbit coupling", "program": "dft", "known_error": "In our tests on 54 crystals with direct gaps over 1.2 eV, it missed the refractive index measured below the gap by 3% on average, while Abbe numbers were about a quarter too high, and absorption near the edge was often only half the measured."}, "notes": ["The onsets share the error of HSE06's gap. In our tests on 150 semiconductors to which it gave 1 to 4 eV, HSE06 missed the measured gap by 0.3 eV on average, and was up to about 1 eV too narrow in ionic ones."], "caution": "Some of these results are doubtful; see the notes after them.", "values": {"refractive_index_at_long_wavelengths": 2.69, "electronic_permittivity": 7.23, "refractive_index_at_589_nm": 3.11, "refractive_index_at_589_nm_by_polarisation": {"across c": 3.44, "along c": 2.33}, "birefringence_at_long_wavelengths": 0.728, "birefringence_at_589_nm": 1.115, "abbe_number": null, "onset_of_direct_absorption_at_1_per_μm_eV": 1.24, "onset_above_band_gap_eV": 0.06, "onset_of_direct_absorption_at_10_per_μm_eV": 2.32, "direct_absorption_at_589_nm_per_μm": 6.3, "efficiency_of_an_ideal_solar_cell_0.5_μm_thick_by_direct_absorption_percent": 29.6}, "structure": {"cell": {"a": 4.144, "c": 10.777}, "sites": [["Rb", "2g", 0, 0, 0.2472], ["Zn", "1c", "1/3", "2/3", 0], ["Zn", "1f", "2/3", "1/3", 0.5], ["As", "1d", "1/3", "2/3", 0.5], ["P", "1e", "2/3", "1/3", 0]], "relaxed_in": "r²SCAN+rVV10", "starting_structure": "a calculated one from the Open Quantum Materials Database"}, "ground_state": {"method": "r²SCAN+rVV10", "program": "dft", "energy_above_hull_meV_per_atom": 7, "magnetic_order": "none"}, "notes_on_the_results": {"notes": ["Every transition is moved up by 0.36 eV, which makes the least direct gap 1.18 eV, as in HSE06. That is also its band gap.", "The transition across r²SCAN+rVV10's least direct gap, at Γ, is allowed: its Kane energy 2|p|²/m is 3.48 eV, as a mean over polarisations (5.2 across c and 0.00 along c). That is summed over the 2 transitions within about 0.03 eV of the lowest.", "Some polarisation reaches 1 per μm at 1.22 eV, and at 2.82 eV all of them do, a spread of 1.60 eV. By axis, it is first reached at 1.22 eV across c and 2.82 eV along c.", "Up to 8 eV, the mean ε₂, smoothed by 0.1 eV, has peaks of 6.9 at 3.0 eV, 10 at 4.0 eV, 10 at 4.5 eV and 6.0 at 6.5 eV.", "Light of 589 nm lies above the direct gap, so the index there is the real part of a complex one, which we haven't tested and which can change fast with the wavelength. The mean index rises by 0.2029 from 656 to 486 nm, for an Abbe number of 10.4, which doesn't count, since the crystal absorbs at or near those wavelengths.", "Sunlight (AM1.5G) offers 40.8 mA/cm² above the band gap of 1.18 eV, of which a film 500 nm thick on a mirror, with no reflection at its front, absorbs 36.3. With only the radiative loss of a perfect absorber with that gap, a film's efficiency would be 29.6%.", "Spin–orbit coupling, which is left out, narrows the band gap by 0.08 eV, and may move the onsets by as much.", "The remaining notes are on the crystal's structure and ground state.", "At its size, the gap in r²SCAN+rVV10 is typically 20 to 40% too narrow, by our tests, and can be under half the real one."]}, "run_times": {"this_property": ["HSE06 single point with band energies (6 atoms, 147 k-points, bands at 2 k-points): 36 s on 16 vCPUs (Intel Xeon).", "r²SCAN+rVV10 single point with independent-particle optics (6 atoms, 324 k-points, 61 bands, k·p interpolation between the k-points): 79 s on 4 vCPUs (Intel Xeon).", "r²SCAN+rVV10 single point with independent-particle optics (6 atoms, 324 k-points, 1 k-point for the optics, 10 empty bands): 45 s on 4 vCPUs (Intel Xeon).", "Together these used 18 vCPU-minutes."]}}